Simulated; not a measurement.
{"formula": "As2S3", "space_group": "P2_1/c", "property": "relaxed structure and ground state", "method": {"name": "HSEsol", "program": "dft", "in_general": "The crystal is relaxed with density functional theory in a plane-wave PAW code, using HSEsol, a hybrid of PBEsol with a quarter of exact exchange at short range, with spin. DFT starts from a learned potential's guess (PET-MAD or PET-OMat) where that lies near the starting structure, and from the starting structure too where the guess goes far. A few collinear magnetic orders are tried wherever a moment survives, and the relaxation keeps the starting symmetry unless such an order lowers it. All this is at 0 K, for perfectly ordered crystals, without zero-point energy, spin–orbit coupling, a Hubbard U or long-range dispersion forces. Here r²SCAN relaxes each crystal first and searches its magnetic orders. HSEsol then relaxes it again on a coarser k-mesh, and its energy is corrected to the usual mesh by the change that r²SCAN shows between the two. In HSE06, where we tested it, that leaves an error of about 2 meV per atom in an insulator, and up to 20 in a metal. Where both functionals give a crystal no moments and a gap of over 0.15 eV, and r²SCAN shows that the coarser mesh displaces its structure, that is corrected in the same way.", "caveats": ["HSEsol keeps HSE06's screening length, which HSE06's authors chose partly by its agreement with 13 solids' measured band gaps, and this crystal may have been among them."]}, "structure": {"cell": {"a": 4.272, "b": 9.764, "c": 12.066, "beta": 110.28}, "sites": [["As", "4e", 0.0915, 0.3088, 0.235], ["As", "4e", 0.3713, 0.1779, 0.0157], ["S", "4e", 0.0616, 0.7116, 0.1206], ["S", "4e", 0.1592, 0.1073, 0.1545], ["S", "4e", 0.3963, 0.6255, 0.9006]], "relaxed_in": "HSEsol", "starting_structure": "a measured one from the Crystallography Open Database", "before_relaxation": {"space_group": "P2_1/c", "cell": {"a": 4.256, "b": 9.577, "c": 12.191, "beta": 109.75}, "sites": [["As", "4e", 0.098, 0.3083, 0.2353], ["As", "4e", 0.374, 0.1788, 0.0132], ["S", "4e", 0.0634, 0.7065, 0.1223], ["S", "4e", 0.1627, 0.1028, 0.1526], ["S", "4e", 0.3934, 0.6213, 0.9015]]}}, "values": {"volume_Å3_per_atom": 23.6, "density_g_per_cm3": 3.46, "formation_energy_eV_per_atom": -0.161, "band_gap_eV": 2.66, "least_direct_gap_eV": 2.92, "magnetic_order": "none"}, "measured": ["Measured at an unlisted temperature: a = 4.256 Å, b = 9.577 Å, c = 12.191 Å and β = 109.75° (Mullen and Nowacki, Zeitschrift für Kristallographie 136, 48, 1972; COD 9008211). The relaxed volume is 0.9% larger. In the measured cell, the relaxed fractional coordinates put every atom within 0.06 Å of its measured place."], "notes_on_the_results": {"notes": ["Relaxed As₂S₃: space group P2_1/c, 20 atoms in the primitive cell, 23.60 Å³ per atom, 3.46 g/cm³", "Neighbours: As1 has 3 S (1 at 2.25, 1 at 2.26 and 1 at 2.27 Å) [AsS₃ trigonal pyramid]. As2 has 3 S (1 at 2.23, 1 at 2.27 and 1 at 2.28 Å) [AsS₃ trigonal pyramid]. S1 has 2 As at 2.27 and 2.28 Å (89° apart). S2 has 2 As at 2.26 and 2.27 Å (101° apart). S3 has 2 As at 2.23 and 2.25 Å (104° apart).", "The strongest bonds, judged by their lengths, form layers, and the shortest contact between those is S–S at 3.33 Å.", "DFT ends in this structure both from the starting structure and from a learned potential's guess.", "Formation energy: −0.161 eV per atom, from black As (space group Cmce; HSEsol puts this form 19 meV per atom lower than grey As) and orthorhombic S₈ (space group Fddd).", "Magnetism: no moments.", "r²SCAN had relaxed the crystal to 25.71 Å³ per atom.", "Band gap (HSEsol): 2.66 eV, indirect, from the zone-boundary point k = (0.5, 0, 0) to a point near k = (0.05, 0.29, −0.26). The least direct gap is 2.92 eV, at Γ. On this structure r²SCAN's gap is 2.13 eV, and its least direct gap is 2.42 eV. Here k is in the reciprocal axes of the conventional cell."]}, "run_times": {"this_calculation": ["r²SCAN single point, 3 runs (20 atoms): from 18 s (12 k-points) to 2.3 min (20 k-points, spin-polarised) on 4 vCPUs, summing to 3.8 min.", "r²SCAN single point (20 atoms, 84 k-points): 7 s on 16 vCPUs (AMD EPYC).", "r²SCAN relaxation, 3 runs (20 atoms): from 34 s (12 k-points, 7 steps) to 53 s (84 k-points, 2 steps) on 16 vCPUs (Intel Xeon), summing to 2.2 min.", "r²SCAN relaxation (20 atoms, 12 k-points, 6 steps): 2.8 min on 4 vCPUs (Intel Xeon).", "HSEsol relaxation (20 atoms, 12 k-points, 8 steps): 10 min on 16 vCPUs (AMD EPYC).", "r²SCAN single point with band energies, 2 runs (20 atoms, 20 k-points): 10 s (bands at 64 k-points) and 14 s (bands at 30 k-points) on 16 vCPUs (AMD EPYC).", "r²SCAN single point with band energies, 2 runs (20 atoms, 20 k-points, bands at 15 k-points): 20 to 22 s each on 4 vCPUs (AMD EPYC).", "HSEsol single point with band energies (20 atoms, 24 k-points, bands at 1 k-point): 4.0 min on 16 vCPUs (Intel Xeon).", "Together these used 5.0 vCPU-hours."]}}